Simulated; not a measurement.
{"material": "Os(0001) on Ni₂B(112) (CuAl₂ structure)", "family": "metal films on borides", "design": {"metal": "Os(0001)", "substrate": "Ni2B(112)"}, "interface": "Os(0001) on Ni₂B(112) (CuAl₂ structure)", "metal_structure": "hcp", "model": "A clean film on a clean face, at 0 K. It is strained to a common cell with at least six of its atoms to a layer, and never to a smaller one or a multiple of that, even where the two lattices match, so it usually meets the face at many different sites. The work of adhesion is the work to part them, or twice the metal's surface energy if that is less. The contact angle follows from it by the Young–Dupré equation.", "method": "r²SCAN+rVV10 with PAW at 450 eV, in the DFT code. The learned potential PET-MAD searched for the face's reconstruction and the film's placing, and DFT relaxed the lowest that it found, with the ceramic's lower half held and the film's outer layers rigid. There is no dipole correction. Each material's crystal and surface energy, and an insulator's band edges, were calculated once beforehand, and aren't among this design's timed runs.", "check_against_measurements": {"summary": "The work of adhesion was compared with published wetting, mostly read at second hand (Samsonov 1973, Passerone 2006 and 2007, and others). Nearly all is of liquid drops, whose works were divided by 0.78, the median ratio of the liquids' measured tensions to the calculated surface energies. On 18 pairs, changes were 1.21 J/m² off, against 1.36 for predicting none. All 18 were calculated to wet fully, though 13 were measured at over 90°, perhaps on oxidised faces. Each value is then twice the metal's surface energy, whatever the substrate. With one disputed pair, Cu on TiB₂, the method is no better than predicting no change. The height is unchecked. Those pairs are all on TiB₂, ZrB₂ and HfB₂, so the other borides are unchecked, as are films of Sb, Bi and compounds.", "properties": {"work of adhesion": {"bar": "missed, with an error in a change of 1.21 J/m² where at most 0.45 was allowed, and 55% of signs right where 80% were needed", "least_change_taken_as_resolved": "1.3 J/m²"}}}, "work_of_adhesion_J_per_m2": 4.86, "work_to_part_J_per_m2": 4.86, "work_to_part_before_sides_relax_J_per_m2": 5.61, "work_to_part_by_PET_MAD_J_per_m2": 3.92, "given_back_as_sides_relax_J_per_m2": {"film": 0.42, "ceramic": 0.33}, "contact_angle_degrees": 71, "metal_surface_energy_J_per_m2": 3.64, "ceramic_surface_energy_mean_of_both_faces_J_per_m2": 2.88, "first_layer_above_highest_ceramic_atom_angstrom": 1.81, "first_layer_to_nearest_ceramic_atom": {"Os–Ni": {"least_angstrom": 2.35, "mean_angstrom": 2.52, "film_atoms": 9, "film_atoms_near_the_least": 9, "near_means_within_angstrom": 0.35}, "Os–B": {"least_angstrom": 2.22, "mean_angstrom": 2.54, "film_atoms": 9, "film_atoms_near_the_least": 5, "near_means_within_angstrom": 0.35}}, "in_the_top_angstrom_of_a_cell_of_the_bare_face": "3 Ni and 2 B", "area_angstrom2": 56.5, "film_principal_strains": [-0.008, -0.0193], "angle_as_laid_between_film_shortest_in_plane_bond_and_face_shortest_repeat_degrees": 0.0, "k_mesh": [4, 4, 1], "crystals": ["Ni₂B is indexed in I4/mcm, with a = 4.919 Å, c = 4.199 Å, as DFT relaxed it. It started from the Crystallography Open Database's entry 1511265, which PET-MAD relaxed first."], "structure_relaxed_by_PET_MAD": {"cell_angstrom": [[-6.957, 4.063, 0.0], [-6.957, -4.063, 0.0], [0.0, 0.0, 27.401]], "elements": ["Ni", "Ni", "Ni", "Ni", "B", "B", "Ni", "Ni", "B", "B", "Ni", "Ni", "Ni", "Ni", "Ni", "Ni", "Ni", "Ni", "B", "B", "B", "B", "Ni", "Ni", "Ni", "Ni", "Ni", "Ni", "Ni", "Ni", "B", "B", "B", "B", "Ni", "Ni", "Ni", "Ni", "Ni", "Ni", "Ni", "Ni", "B", "B", "B", "B", "Ni", "Ni", "Ni", "Ni", "Ni", "Ni", "B", "B", "Ni", "Ni", "B", "B", "Ni", "Ni", "Os", "Os", "Os", "Os", "Os", "Os", "Os", "Os", "Os", "Os", "Os", "Os", "Os", "Os", "Os", "Os", "Os", "Os", "Os", "Os", "Os", "Os", "Os", "Os", "Os", "Os", "Os", "Os", "Os", "Os", "Os", "Os", "Os", "Os", "Os", "Os"], "positions_angstrom": [[-1.74, 0.686, 5.5], [-8.696, 0.686, 5.5], [-10.957, -0.437, 6.013], [-4.0, -0.437, 6.013], [-3.392, 1.641, 6.047], [-10.349, 1.641, 6.047], [-6.436, 3.626, 6.013], [-6.436, -0.437, 6.013], [-7.044, -2.422, 6.047], [-7.044, 1.641, 6.047], [-8.696, -1.335, 6.594], [-8.696, 2.728, 6.594], [-5.218, 1.639, 6.922], [-5.218, -2.424, 6.922], [-7.523, -3.39, 7.808], [-7.523, 0.673, 7.808], [-2.913, 0.673, 7.808], [-9.87, 0.673, 7.808], [-6.936, -1.365, 7.744], [-6.936, 2.698, 7.744], [-10.457, -1.364, 7.745], [-3.5, -1.364, 7.745], [-12.174, -0.339, 8.351], [-5.218, -0.339, 8.351], [-8.696, -1.292, 8.962], [-8.696, 2.77, 8.962], [-4.044, 1.766, 9.569], [-4.044, -2.297, 9.569], [-6.39, 1.766, 9.569], [-6.39, -2.297, 9.569], [-10.435, -0.265, 9.569], [-3.478, -0.265, 9.569], [-6.956, -0.265, 9.569], [-6.956, 3.798, 9.569], [-1.746, 0.76, 10.169], [-8.684, 0.762, 10.168], [-12.175, -0.174, 10.789], [-5.216, -0.176, 10.796], [-7.473, -1.189, 11.387], [-7.508, 2.859, 11.337], [-9.881, -1.204, 11.329], [-2.962, -1.187, 11.396], [-6.918, -3.207, 11.382], [-6.938, 0.845, 11.441], [-3.498, 0.842, 11.435], [-10.469, 0.849, 11.364], [-5.214, 1.882, 12.132], [-5.205, -2.15, 12.187], [-1.674, 0.88, 12.513], [-8.767, 0.89, 12.51], [-10.991, -0.105, 13.154], [-3.965, -0.034, 13.321], [-3.462, 1.93, 13.156], [-10.41, 1.902, 13.488], [-13.356, -0.106, 13.16], [-6.456, -0.055, 13.301], [-6.978, -2.157, 13.425], [-6.966, 1.912, 13.158], [-8.765, -1.12, 13.502], [-8.61, 2.936, 13.528], [-14.446, 2.934, 15.489], [-12.188, 4.323, 15.488], [-16.865, 1.574, 15.323], [-12.196, 1.635, 14.837], [-9.941, 2.947, 15.482], [-14.529, 0.27, 15.384], [-16.81, 4.321, 15.393], [-14.465, 5.62, 15.334], [-19.15, 2.977, 15.372], [-15.272, 1.597, 17.557], [-12.923, 2.949, 17.588], [-10.63, 4.327, 17.596], [-12.94, 0.266, 17.513], [-10.647, 1.588, 17.57], [-8.306, 2.958, 17.541], [-17.585, 2.96, 17.502], [-15.264, 4.319, 17.565], [-12.96, 5.69, 17.548], [-14.495, 2.961, 19.746], [-12.176, 4.315, 19.746], [-16.814, 1.606, 19.746], [-12.176, 1.606, 19.746], [-9.857, 2.961, 19.746], [-14.495, 0.252, 19.746], [-16.814, 4.315, 19.746], [-14.495, 5.669, 19.746], [-19.133, 2.961, 19.746], [-15.268, 1.606, 21.902], [-12.949, 2.961, 21.902], [-10.63, 4.315, 21.902], [-12.949, 0.252, 21.902], [-10.63, 1.606, 21.902], [-8.311, 2.961, 21.902], [-17.587, 2.961, 21.902], [-15.268, 4.315, 21.902], [-12.949, 5.669, 21.902]]}, "structure_relaxed_by_DFT": {"cell_angstrom": [[-6.957, 4.063, 0.0], [-6.957, -4.063, 0.0], [0.0, 0.0, 27.401]], "elements": ["Ni", "Ni", "Ni", "Ni", "B", "B", "Ni", "Ni", "B", "B", "Ni", "Ni", "Ni", "Ni", "Ni", "Ni", "Ni", "Ni", "B", "B", "B", "B", "Ni", "Ni", "Ni", "Ni", "Ni", "Ni", "Ni", "Ni", "B", "B", "B", "B", "Ni", "Ni", "Ni", "Ni", "Ni", "Ni", "Ni", "Ni", "B", "B", "B", "B", "Ni", "Ni", "Ni", "Ni", "Ni", "Ni", "B", "B", "Ni", "Ni", "B", "B", "Ni", "Ni", "Os", "Os", "Os", "Os", "Os", "Os", "Os", "Os", "Os", "Os", "Os", "Os", "Os", "Os", "Os", "Os", "Os", "Os", "Os", "Os", "Os", "Os", "Os", "Os", "Os", "Os", "Os", "Os", "Os", "Os", "Os", "Os", "Os", "Os", "Os", "Os"], "positions_angstrom": [[-1.74, 0.686, 5.5], [-8.696, 0.686, 5.5], [-10.957, -0.437, 6.013], [-4.0, -0.437, 6.013], [-3.392, 1.641, 6.047], [-10.349, 1.641, 6.047], [-6.436, 3.626, 6.013], [-6.436, -0.437, 6.013], [-7.044, -2.422, 6.047], [-7.044, 1.641, 6.047], [-8.696, -1.335, 6.594], [-8.696, 2.728, 6.594], [-5.218, 1.639, 6.922], [-5.218, -2.424, 6.922], [-7.523, -3.39, 7.808], [-7.523, 0.673, 7.808], [-2.913, 0.673, 7.808], [-9.87, 0.673, 7.808], [-6.936, -1.365, 7.744], [-6.936, 2.698, 7.744], [-10.457, -1.364, 7.745], [-3.5, -1.364, 7.745], [-12.174, -0.339, 8.351], [-5.218, -0.339, 8.351], [-8.696, -1.292, 8.962], [-8.696, 2.77, 8.962], [-4.044, 1.766, 9.569], [-4.044, -2.297, 9.569], [-6.39, 1.766, 9.569], [-6.39, -2.297, 9.569], [-10.435, -0.265, 9.569], [-3.478, -0.265, 9.569], [-6.956, -0.265, 9.569], [-6.956, 3.798, 9.569], [-1.743, 0.761, 10.169], [-8.691, 0.764, 10.175], [-12.176, -0.157, 10.782], [-5.218, -0.191, 10.788], [-7.488, -1.194, 11.364], [-7.508, 2.852, 11.327], [-9.887, -1.211, 11.319], [-2.95, -1.195, 11.378], [-6.935, -3.204, 11.364], [-6.941, 0.836, 11.383], [-3.494, 0.832, 11.382], [-10.455, 0.856, 11.356], [-5.215, 1.885, 12.084], [-5.213, -2.103, 12.24], [-1.707, 0.886, 12.51], [-8.733, 0.898, 12.524], [-11.0, -0.064, 13.118], [-3.957, -0.036, 13.261], [-3.53, 1.973, 13.183], [-10.424, 1.916, 13.416], [-13.354, -0.069, 13.13], [-6.475, -0.044, 13.245], [-6.97, -2.15, 13.384], [-6.894, 1.965, 13.184], [-8.789, -1.127, 13.45], [-8.587, 2.939, 13.486], [-14.459, 2.884, 15.418], [-12.19, 4.248, 15.414], [-16.836, 1.5, 15.261], [-12.197, 1.55, 14.928], [-9.925, 2.884, 15.414], [-14.521, 0.198, 15.356], [-16.805, 4.246, 15.342], [-14.483, 5.554, 15.269], [-19.14, 2.907, 15.29], [-15.255, 1.536, 17.497], [-12.923, 2.884, 17.511], [-10.633, 4.248, 17.519], [-12.935, 0.18, 17.446], [-10.638, 1.523, 17.494], [-8.312, 2.893, 17.482], [-17.583, 2.898, 17.438], [-15.258, 4.246, 17.509], [-12.952, 5.614, 17.461], [-14.494, 2.893, 19.64], [-12.175, 4.247, 19.64], [-16.813, 1.539, 19.64], [-12.175, 1.539, 19.64], [-9.856, 2.893, 19.64], [-14.494, 0.184, 19.64], [-16.813, 4.247, 19.64], [-14.494, 5.602, 19.64], [-19.132, 2.893, 19.64], [-15.267, 1.539, 21.796], [-12.948, 2.893, 21.796], [-10.629, 4.247, 21.796], [-12.948, 0.184, 21.796], [-10.629, 1.539, 21.796], [-8.31, 2.893, 21.796], [-17.586, 2.893, 21.796], [-15.267, 4.247, 21.796], [-12.948, 5.602, 21.796]]}, "run_times": ["search of a film's placings with PET-MAD (96 atoms): 85 s on 16 vCPUs (AMD EPYC).", "r²SCAN+rVV10 relaxation of a slab, 5 runs (36 to 96 atoms): 84 to 461 s each on 16 vCPUs (Intel Xeon)."]}